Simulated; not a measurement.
{"property": "binding of a point defect to a dislocation", "host": "ZnSe", "host_structure": "zinc-blende", "dislocation": "30° Shockley partial", "burgers_vector": "1/6⟨112⟩, 2.31 Å long", "line": "⟨110⟩", "glide_plane": "{111}", "core": "Zn core", "form": "glide set, unreconstructed", "defect": "P in place of Se", "series": ["Substitutes for Se, and its vacancy, at the 30° Shockley partial (Zn core) in ZnSe, by defect", "P in place of Se at the dislocations of ZnSe, by dislocation"], "definition": "The defect's energy in the perfect crystal less that at its best place found at the core, each over the same cell without it, so that a positive value means attraction. The defect is defined by the atoms added and removed, and may take any shape. The main value has the Fermi level at the middle of each method's own gap, and on each side the charge that HSE06 makes stable there, among those found. The cores' own bands keep their filling.", "cell": "A periodic cell of 576 atoms, 16.0 Å long along the line, has two straight dislocations of opposite sign, joined by a ribbon of intrinsic stacking fault. Each lies 19 Å from the nearest other, and the cell was strained to cancel its mean stress, except along the line. The two cores are chemically unlike, and can carry opposite charges, which shifts each one's electrostatic potential. One dislocation takes the defect.", "method": "Plane-wave PAW DFT in our DFT code, at 0 K, with no vibrations or spin–orbit coupling. Every run has a cutoff of 330 eV (the middle of its fade, and below the program's default for many elements), with our DFT code's larger frozen core for Se, and Gaussian smearing of 0.01 eV. r²SCAN relaxed the structures, at its own lattice. The values in HSE06 and a dielectric-dependent r²SCAN hybrid (15.6% exact exchange, which is 1/ε∞ in r²SCAN) are single points on those. Each supercell's energy follows our DFT code's search for lower electronic states, magnetic ones included. The reference is a perfect supercell of 576 atoms with the same length along the line. Forces are under 0.02 eV/Å, at the k-point (¼, ¼, ¼). Charged cells have Kumagai and Oba's correction, with r²SCAN's static permittivity (a mean of 9.5), and the two cells are aligned by the potential at the atoms farthest from the cores. A charge counts only where our own test finds its carriers bound to the defect, and not spread through the cell or along a core. A carrier that only a hybrid's own relaxation would trap is missed.", "search": "At the core the learned potential PET-MAD made 57 relaxations, from unlike sites and from random leaps. At each charge of the main search another learned potential relaxed 33 starts. DFT relaxed 11 structures: the lowest of those and some sites picked for their strain or bonding, and at other charges its own lowest and some with a bond opened. The perfect crystal was searched likewise, with 12 in DFT.", "known_errors": "This kind of calculation missed its small check against measurements. In Si, r²SCAN binds neutral O 44% and neutral B 90% more strongly than measured, and neutral Au 53% more weakly, though measurements average over sites. A weaker check of sites, mostly against images of nitride alloys, passed with 9 of 10: in eight cases in GaN, AlN and diamond (four from one experiment) r²SCAN puts the solute on the observed side of the core, as its size alone would, and in GaN it picks the dislocation that gathers more Al, but not the one that gathers more Mg. Binding energies in other hosts, and the charge levels, are unchecked. In 15 repeats, a cell with 1.8 times the atoms changed r²SCAN's binding by 0.025 eV (3%) on average, and by up to 0.08 eV (20%) for a charged dopant in GaAs. In 5, a longer line changed it by 0.016 eV (1%) on average. In 29 random cases, two searches from different seeds, one twice as wide and neither with exchanges of atoms, gave main values within 0.05 eV in 25. For a vacancy and an interstitial in SiC they differed by 0.6 and 0.7 eV (19 and 66%). In 6 cases the energy at some charge differed by over 0.1 eV, so the other charges and the levels are less sure. On 67 bindings in 14 semiconductors, r²SCAN in VASP differed by 0.024 eV (2%) on average, and at most by 0.18 eV (43%), for Cu in InP. That leaves out five in which VASP ended in another spin state, and those in which it gave no value. In 58 tests of r²SCAN, PBEsol and RPBE on small cells, these settings gave forces within 0.5% of those at 600 eV with the default cores.", "doubts": ["A charged defect's binding here includes the electrostatic potential of a charged line, which depends on the distance to the other core, and in a real crystal on its screening."], "charge": {"at_the_core": -1, "in_the_perfect_crystal": -1}, "binding_energy_eV": {"r²SCAN": 0.63, "HSE06": 0.67, "dielectric-dependent r²SCAN hybrid": 0.67}, "by_charge": {"+3": {"r²SCAN at the core": "not calculated", "r²SCAN in the perfect crystal": "leaves holes in a band"}, "+2": {"r²SCAN at the core": "not calculated", "r²SCAN in the perfect crystal": "leaves holes in a band"}, "+1": {"r²SCAN at the core": "leaves holes in a band", "r²SCAN in the perfect crystal": "4 Zn at 2.30–2.32 Å, 0.0 μB"}, "0": {"r²SCAN at the core": "leaves holes in a band", "r²SCAN in the perfect crystal": "4 Zn at 2.30–2.32 Å, 1.0 μB"}, "−1": {"r²SCAN at the core": "4 Zn at 2.24–2.33 Å, 0.0 μB", "r²SCAN in the perfect crystal": "4 Zn at 2.28 Å, 0.0 μB", "binding_eV": {"r²SCAN": 0.63, "HSE06": 0.67}}}, "charge_levels": {"about": "Transitions between the charges that count, in eV above the perfect crystal's valence edge, so with no shallow, hydrogen-like ones. HSE06 has only the charges that r²SCAN makes stable, or nearly so, in or near its gap, at the core or in the crystal. The core's are given only within the window in which the clean core stays neutral, as judged by the clean array's bands and by opening or forming a bond to trap two carriers, with like trials of one.", "r²SCAN": {"crystal's_gap": 1.88, "in_the_perfect_crystal": {"0/−1": 0.16}, "window": [0.57, 1.56], "at_the_core": "none found", "binding_eV_with_the_Fermi_level_at_the_window's_ends": [0.63, 0.63]}, "HSE06": {"crystal's_gap": 2.42, "window": [0.62, 2.0], "at_the_core": "none found", "binding_eV_with_the_Fermi_level_at_the_window's_ends": [0.67, 0.67]}}, "by_place": {"about": "r²SCAN's binding at each unlike place that it relaxed, with the charge −1 there and in the perfect crystal.", "columns": ["x from the core's middle (Å)", "y", "the clean site's volume (% over the crystal's)", "nearest atoms", "binding (eV)"], "rows": [[-2.0, -0.9, 2.4, "4 Zn at 2.24–2.33 Å", 0.63], [2.0, -0.9, 3.5, "4 Zn at 2.24–2.34 Å", 0.62], [0.0, 2.5, -1.7, "4 Zn at 2.23–2.29 Å", 0.52], [-0.5, -4.2, 3.8, "4 Zn at 2.28–2.32 Å", 0.39], [5.5, -1.0, 0.7, "4 Zn at 2.26–2.30 Å", 0.26], [-9.3, 8.9, 0.0, "4 Zn at 2.28–2.29 Å", 0.0, "between the dislocations"]]}, "structures_in_r²SCAN": {"about": "Of the main states. Atoms are given in Å from the guest, with z along the line, and at the core y normal to {111}. The crystal's nearest neighbours are 2.45 Å apart. A Löwdin charge depends on its basis, and suits only a comparison of the two places.", "clean_core": {"period_ang": 4.01, "in_8.01_ang_of_line": {"rings_of_3_4_5_or_7_atoms": {}, "atoms_without_their_four_usual_neighbours": {"Zn bonded to 3 Se": 2}}, "shortest_and_longest_bonds_ang": {"Zn–Se": [2.36, 2.52]}, "least_and_greatest_bond_angle_deg": [94, 125]}, "at_the_core": {"ang_from_the_core's_middle": 2.2, "side": "away from the extra half-plane (stretched)", "clean_site's_Voronoi_volume_percent_over_the_crystal's": 2.4, "clean_site's_neighbours": {"Zn": 4}, "electron's_potential_energy_at_the_clean_site_over_the_far_atoms'_eV": -0.61, "nearest_atoms": "4 Zn at 2.24–2.33 Å", "ang_off_its_site": 0.06, "host_atoms_that_moved_over_0.3_bonds": 0, "Lowdin_charge_e": -1.43, "moment_added_to_the_cell_muB": 0.0, "charge_correction_eV": 0.07, "atoms": ["P 0.00 0.00 0.00", "Zn 1.92 1.02 -0.50", "Zn -1.18 0.83 1.79", "Zn 0.21 -2.29 0.17", "Zn -1.14 0.79 -1.87", "Se -2.09 -3.27 0.16", "Se 1.45 -3.23 -1.75", "Se -1.41 3.29 1.69", "Se -0.05 -0.01 3.97", "Se -3.48 -0.01 1.96", "Se 2.03 3.43 -0.54", "Se -3.46 -0.01 -2.05", "Zn 1.96 1.05 3.36", "Se -0.05 0.00 -4.03", "Se 4.01 0.01 -1.14", "Se 1.45 -3.22 2.23", "Se -1.41 3.24 -2.32"]}, "in_the_perfect_crystal": {"nearest_atoms": "4 Zn at 2.28 Å", "ang_off_its_site": 0.0, "host_atoms_that_moved_over_0.3_bonds": 0, "Lowdin_charge_e": -1.44, "moment_added_to_the_cell_muB": 0.0, "charge_correction_eV": 0.08, "atoms": ["P 0.00 0.00 0.00", "Zn -1.08 0.76 1.87", "Zn 0.00 -2.28 0.00", "Zn 2.15 0.76 0.00", "Zn -1.07 0.76 -1.87", "Se 2.32 3.25 0.00", "Se -0.01 0.01 4.00", "Se 1.15 -3.27 1.99", "Se -3.46 0.01 -2.01", "Se -0.01 0.01 -4.00", "Se -1.16 3.26 2.01", "Se -1.16 3.26 -2.01", "Se 3.47 0.01 -1.99", "Se -3.46 0.01 2.01", "Se -2.30 -3.27 0.00", "Se 1.15 -3.27 -1.99", "Se 3.47 0.01 1.99"]}}, "run_times": ["r²SCAN relaxation of the host alone in the dipole's cell, with a search for lower electronic states, in our DFT code (576 atoms): 45 s on one H100.", "a search of a defect's sites and shapes, with the learned potential PET-MAD, 2 runs (576 atoms): 217 to 220 s each on 16 vCPUs (AMD EPYC).", "r²SCAN relaxation of the defect in the dipole's cell, with a search for lower electronic states, in our DFT code, 11 runs (576 atoms): 44 to 270 s each on one H100.", "relaxations with a learned potential, and not DFT, 8 runs (576 atoms): 2 to 10 s each on one shared H100.", "HSE06 single point of the defect in the dipole's cell, with a search for lower electronic states, in our DFT code (576 atoms): 101 s on one H100.", "HSE06 single point of the host alone in the dipole's cell, with a search for lower electronic states, in our DFT code (576 atoms): 102 s on one H100.", "r²SCAN relaxation of carriers that the clean core traps, in the dipole's cell, with a search for lower electronic states, in our DFT code, 6 runs (576 atoms): 46 to 294 s each on one H100.", "r²SCAN relaxation of the host after the guest has left, in the dipole's cell, with a search for lower electronic states, in our DFT code (576 atoms): 59 s on one H100.", "HSE06 single point of carriers that the clean core traps, in the dipole's cell, with a search for lower electronic states, in our DFT code (576 atoms): 100 s on one H100.", "dielectric-dependent r²SCAN hybrid single point of the defect in the dipole's cell, with a search for lower electronic states, in our DFT code (576 atoms): 134 s on one H100.", "dielectric-dependent r²SCAN hybrid single point of the host alone in the dipole's cell, with a search for lower electronic states, in our DFT code (576 atoms): 134 s on one H100.", "r²SCAN relaxation of the host alone in the perfect supercell, with a search for lower electronic states, in our DFT code (576 atoms): 46 s on one H100.", "r²SCAN relaxation of the defect in the perfect supercell, with a search for lower electronic states, in our DFT code, 12 runs (576 atoms): 44 to 147 s each on one H100.", "HSE06 single point of the defect in the perfect supercell, with a search for lower electronic states, in our DFT code, 3 runs (576 atoms): 112 to 308 s each on one H100.", "HSE06 single point of the host alone in the perfect supercell, with a search for lower electronic states, in our DFT code (576 atoms): 96 s on one H100.", "dielectric-dependent r²SCAN hybrid single point of the defect in the perfect supercell, with a search for lower electronic states, in our DFT code (576 atoms): 133 s on one H100.", "dielectric-dependent r²SCAN hybrid single point of the host alone in the perfect supercell, with a search for lower electronic states, in our DFT code (576 atoms): 143 s on one H100."]}